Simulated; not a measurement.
{"formula": "Cs2CePd3S6", "space_group": "Fmmm", "property": "relaxed structure and formation energy", "method": {"name": "r²SCAN+rVV10", "program": "dft", "known_error": "On compounds with a large volume per atom in our tests, it missed measured formation enthalpies by 0.06 eV per atom and volumes by 1.7% on average. Its competing phases and elements may have used any of our builds. Put on one zero, their energies agreed within 0.13 meV per atom in nine of ten, but about one magnetic run in fifty ended in another state."}, "notes": ["The hull is built from a list of measured and predicted phases of these elements, in the same method. Most of those were relaxed by a learned potential and then loosely by DFT, which in a few left the potential's cell as it was.", "In our tests the cohesive energies of 22 transition metals missed by 0.4 eV per atom on average, and a compound carries its elements' errors in proportion.", "A label such as Cs1 counts that element's sites, in the structure's order.", "Our list of phases has no other structure of this formula, so none was compared.", "r²SCAN leaves the 4f electron of trivalent Ce at the Fermi level, which can make an insulator a metal. A partly filled 4f shell has several states in r²SCAN, and a calculation can end in one that is up to 0.1 eV per atom above the lowest."], "caution": "Some of these results are doubtful; see the notes after them.", "structure": {"cell": {"a": 9.818, "b": 15.003, "c": 17.096}, "sites": [["Cs", "8f", 0.25, 0.25, 0.25], ["Cs", "8h", 0, 0.2049, 0], ["Ce", "8i", 0, 0, 0.3319], ["Pd", "8g", 0.3236, 0, 0], ["Pd", "16n", 0.1609, 0, 0.1561], ["S", "16m", 0, 0.1053, 0.1981], ["S", "32p", 0.1932, 0.107, 0.4007]], "relaxed_in": "r²SCAN+rVV10", "before_relaxation": {"source": "a guess, made by putting other elements into another crystal's structure, and relaxing or resizing it with learned potentials", "space_group": "Fmmm", "cell": {"a": 9.922, "b": 15.571, "c": 17.186}, "sites": [["Cs", "8f", 0.25, 0.25, 0.25], ["Cs", "8h", 0, 0.1878, 0], ["Ce", "8i", 0, 0, 0.3335], ["Pd", "8g", 0.3192, 0, 0], ["Pd", "16n", 0.1598, 0, 0.1577], ["S", "16m", 0, 0.1014, 0.2006], ["S", "32p", 0.1956, 0.1023, 0.3999]]}}, "values": {"formation_energy_eV_per_atom": -1.207, "energy_above_hull_meV_per_atom": 0, "cohesive_energy_eV_per_atom": 4.35, "band_gap_eV": 0.92, "gap_is_direct": false, "least_direct_gap_eV": 0.95, "density_g_per_cm3": 4.84, "volume_Å3_per_atom": 26.23, "magnetic_order": "none", "dimensions_of_bonding": 3, "is_polar": false, "nearest_neighbours_Å": {"Pd–S": 2.34, "Ce–S": 2.75, "Cs–S": 3.39}, "neighbours": {"Cs1": "8 S (4 at 3.39 and 4 at 3.40 Å)", "Cs2": "10 S (2 at 3.70, 4 at 3.76 and 4 at 3.80 Å)", "Ce": "6 S (4 at 2.75 and 2 at 2.78 Å) and 6 Pd (2 at 3.34, 2 at 3.35 and 2 at 3.40 Å) [CeS₆ trigonal prism]", "Pd1 and Pd2": "4 S at 2.34 to 2.36 Å, 2 Pd at 3.11 to 3.16 Å and 2 Ce at 3.34 to 3.40 Å [PdS₄ square, angles 85 to 94°]", "S1 and S2": "2 Pd at 2.34 to 2.36 Å (83 to 85° apart), 1 Ce at 2.75 to 2.78 Å and 3 Cs at 3.39 to 3.80 Å"}, "lowest_mixture_of_other_formulas": [{"formula": "Cs2Pd3S4", "space_group": "Fmmm", "share_of_atoms": 0.692, "formation_energy_eV_per_atom": -0.896, "structure_is_from": "the Materials Project"}, {"formula": "Ce3S5", "space_group": "Pnma", "share_of_atoms": 0.154, "formation_energy_eV_per_atom": -2.321, "structure_is_by_analogy": true}, {"formula": "CsCe2S6", "space_group": "Amm2", "share_of_atoms": 0.115, "formation_energy_eV_per_atom": -1.72, "structure_is_by_analogy": true}, {"formula": "PdS", "space_group": "P4_2/m", "share_of_atoms": 0.038, "formation_energy_eV_per_atom": -0.469, "structure_is_from": "the Materials Project"}], "energy_above_that_mixture_meV_per_atom": -13}, "notes_on_the_results": {"notes": ["DFT reaches this structure both by itself and after a learned potential has taken the relaxation's first steps. No distortion of lower symmetry was looked for, except any that an order of spins or orbitals brings, so the crystal may be unstable against one.", "Through its 6 S, Ce shares edges with 6 Pd. Through its 4 S, each Pd shares edges with 2 Ce and 2 Pd. That count leaves out Cs.", "The formation energy is relative to bcc Cs, fcc Ce, fcc Pd (ferromagnetic in r²SCAN+rVV10, unlike the real metal; the moments lower that metal by about 10 meV per Pd atom) and orthorhombic S₈.", "No moments survive from a start with parallel spins.", "The band gap is indirect, from a point near k = (0.67, 0, 0) to Γ. The least direct gap lies at a point near k = (0.35, 0, 1). Here k is in the reciprocal axes of the conventional cell.", "At its size, the gap in r²SCAN+rVV10 is typically 20 to 40% too narrow, by our tests, and can be under half the real one.", "Its Ce comes out tetravalent, with no moment, which is doubtful in a compound without N, O, F or Cl: in our tests Ce was trivalent in all 30 such compounds that had a gap and a measured structure, though most of their formulas ask for that. So the real crystal, if it exists, may have moments on Ce, and then a narrower gap or none, whatever the method's usual error."]}, "run_times": {"relaxation_and_ground_state": ["The learned potential PET-MAD, first guess at the structure, which DFT may not use (24 atoms): 14 s on 4 vCPUs (AMD EPYC).", "r²SCAN+rVV10 single point, 5 runs (24 atoms): from 14 s (16 k-points, spin-polarised) to 42 s (128 k-points) on 16 vCPUs (Intel Xeon), summing to 2.0 min.", "r²SCAN+rVV10 relaxation, 2 runs (24 atoms): 18 s (16 k-points, 5 steps) and 19 s (32 k-points, 6 steps) on 16 vCPUs (Intel Xeon).", "r²SCAN+rVV10 single point with band energies, 3 runs (24 atoms, 32 k-points): from 21 s (bands at 20 k-points) to 48 s (bands at 51 k-points) on 16 vCPUs (Intel Xeon), summing to 1.7 min.", "Together these used 70 vCPU-minutes."]}}